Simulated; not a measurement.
{"material": "amorphous Si₃₈H₃₅C₂₇ at 2.136 g/cm³", "nominal_atomic_percent": {"C": 27.0, "H": 35.0, "Si": 38.0}, "how_its_cells_were_made": "Learned potentials (NEPs) cooled 6 melts of about 132 atoms (starting temperature 3200 to 3700 K) at 7.1 to 32 K/ps, at the stated density. Of several coolings of each, the amorphous one of lowest energy was annealed by the learned potential PET-MAD. The amorphous ones were 1 from NEP89 and 5 from the NEP fitted to PBEsol. VASP, in r²SCAN+rVV10 without spin, then relaxed each glass's atoms at 0 K. Springs hindered gas molecules from forming while it was hot. The density is an input. So fast a quench leaves far more dangling bonds than a real film has, and the composition may really crystallise or unmix.", "caution": "Some of these results are doubtful; see the notes after them.", "cell": "Number 1 of 6. One cell's values scatter about the glass's.", "atoms_in_the_cell": {"C": 36, "H": 46, "Si": 50}, "structure": {"method": "A learned potential's quench, last relaxed in r²SCAN+rVV10 by our DFT code.", "cubic_cell_side_angstrom": 11.354, "positions_angstrom": {"C": [[6.83, 5.36, 0.03], [4.39, 10.06, 0.59], [6.01, 1.24, 1.9], [5.8, 0.6, 5.1], [7.33, 6.99, 5.79], [3.41, 10.82, 6.61], [7.77, 9.91, 5.64], [10.45, 10.62, 4.44], [6.21, 9.59, 2.82], [6.21, 0.26, 8.13], [2.05, 7.89, 6.8], [6.24, 6.81, 2.84], [1.3, 5.52, 1.52], [5.39, 4.27, 9.31], [8.97, 8.11, 3.44], [7.57, 8.25, 0.37], [7.49, 2.13, 10.58], [5.03, 7.63, 10.17], [1.56, 9.6, 4.6], [2.18, 8.06, 11.28], [10.32, 1.7, 8.72], [5.91, 9.04, 7.59], [8.8, 0.87, 6.64], [3.24, 7.91, 2.46], [4.59, 1.34, 10.43], [4.13, 5.56, 0.72], [7.78, 7.07, 8.89], [0.29, 10.27, 7.44], [10.14, 7.97, 6.54], [11.07, 7.61, 9.2], [8.82, 9.9, 8.8], [0.18, 4.47, 9.83], [6.76, 10.66, 11.01], [4.95, 6.52, 7.38], [3.3, 10.01, 9.13], [4.73, 8.74, 4.98]], "H": [[1.29, 2.02, 10.13], [3.69, 4.57, 0.78], [8.88, 10.51, 2.27], [0.68, 3.81, 3.66], [6.77, 2.67, 6.67], [1.26, 2.9, 7.86], [3.39, 0.46, 4.01], [2.54, 3.16, 2.29], [2.81, 7.11, 9.02], [1.86, 10.22, 1.69], [7.19, 2.65, 3.92], [2.92, 3.52, 10.09], [8.29, 0.73, 3.91], [10.3, 4.52, 0.94], [1.01, 0.45, 2.69], [7.87, 3.3, 1.69], [8.85, 3.6, 7.23], [0.59, 7.84, 2.76], [9.6, 0.47, 10.91], [11.01, 9.55, 1.96], [9.41, 6.3, 10.97], [9.63, 10.04, 0.08], [3.51, 2.1, 5.77], [2.83, 4.97, 3.77], [4.65, 3.31, 0.88], [0.78, 3.04, 0.67], [6.58, 4.62, 4.59], [0.25, 9.82, 10.68], [10.85, 2.69, 6.18], [5.16, 3.93, 6.53], [1.91, 0.89, 8.47], [10.87, 7.84, 0.56], [3.3, 1.4, 1.5], [9.98, 2.74, 11.24], [2.47, 5.3, 7.96], [2.22, 0.13, 11.13], [3.72, 2.46, 8.06], [10.6, 5.75, 3.64], [0.5, 6.14, 1.95], [8.18, 4.35, 9.29], [8.72, 1.09, 1.5], [9.09, 5.97, 1.77], [1.19, 0.98, 5.04], [5.87, 4.19, 2.36], [2.91, 5.82, 5.73], [4.8, 2.76, 3.81]], "Si": [[2.71, 6.66, 1.11], [11.03, 5.76, 8.76], [9.33, 8.13, 8.42], [3.94, 0.74, 5.38], [5.97, 1.84, 3.69], [10.01, 11.26, 8.03], [6.84, 1.19, 6.66], [5.69, 7.78, 6.22], [4.57, 1.86, 0.89], [9.71, 2.4, 7.1], [7.36, 10.14, 7.58], [7.19, 5.92, 4.25], [11.32, 9.57, 5.67], [10.28, 5.84, 6.5], [9.34, 1.79, 10.31], [7.06, 3.92, 10.18], [7.58, 1.96, 1.13], [5.74, 4.85, 7.54], [3.01, 9.22, 5.74], [7.99, 6.67, 10.79], [8.35, 9.79, 10.77], [4.71, 10.4, 7.88], [0.84, 11.27, 4.06], [5.85, 8.98, 11.16], [0.38, 8.33, 10.81], [5.83, 5.47, 1.63], [6.32, 0.79, 9.95], [7.41, 8.23, 2.29], [8.59, 8.27, 5.33], [7.93, 5.89, 7.31], [0.29, 4.41, 0.32], [8.87, 11.33, 5.06], [5.88, 10.8, 1.46], [0.43, 8.38, 7.67], [3.32, 8.28, 9.86], [0.5, 2.78, 9.14], [3.56, 11.13, 10.6], [2.06, 10.9, 7.91], [4.92, 8.13, 3.23], [5.99, 7.6, 8.64], [9.27, 6.25, 3.22], [1.52, 6.54, 5.42], [6.16, 10.13, 4.64], [9.9, 9.64, 2.93], [2.87, 9.25, 1.24], [4.09, 2.89, 9.43], [5.17, 5.74, 10.57], [3.12, 6.52, 7.42], [1.83, 4.32, 2.86], [1.78, 8.01, 3.62]]}}, "density": {"method": "It's an input.", "g_per_cm3": 2.14}, "pressure": {"method": "The static pressure at that density, in r²SCAN+rVV10 by our DFT code.", "known_error": "It was within 1.5 GPa of VASP's in 19 films. It depends on the quench, and isn't a prediction of a deposited film's stress.", "gpa": -0.4}, "thermal_conductivity": {"method": "Calculated by the harmonic theory of Allen and Feldman, in r²SCAN+rVV10 without spin, by our plane-wave PAW DFT code. That relaxed the cell's atoms again at its volume, to 0.003 eV/Å, and found its force constants by perturbation theory, at 500 eV and the k-point (¼, ¼, ¼). They were interpolated to 4×4×4 wavevectors, with the long-ranged forces of the Born charges. A mode's diffusivity sums its couplings to the others by the heat flux, and we gave that sum's delta function a Gaussian's standard deviation of 1.7 meV, which is four spacings of the lower half of the modes. The modes have Bose–Einstein statistics, and the structure is frozen at every temperature. Anharmonicity, the long free paths of sound waves, any electrons' heat and a film's interfaces are left out.", "known_error": "It failed its check, and can read far too low. For 17 films of silicon nitride, silicon and carbon at room temperature, it gave a median 0.7 of the measured value, and 0.4 to 1.0 for eight in ten. It told them apart no better than one constant does. Hydrogenated silicon came out at a third of the measured value, and a bulk diamond-like carbon at under a tenth. Three carbon films read 0.8 to 1.5 at room temperature, and 0.4 to 0.9 at 100 K.", "cautions": ["Some of these results are doubtful; see the notes after them."], "at_300_k_w_per_m_k": 0.738, "along_x_y_and_z_at_300_k_w_per_m_k": [0.751, 0.6, 0.864], "by_temperature_w_per_m_k": {"100 K": 0.316, "150 K": 0.47, "200 K": 0.584, "250 K": 0.671, "300 K": 0.738, "400 K": 0.83, "500 K": 0.886, "600 K": 0.921}, "notes_on_the_results": {"cautions": ["In this cell, halving or doubling the Gaussian changes the value at 100 K by 12%."]}}, "dielectric_response": {"method": "Perturbation theory in r²SCAN+rVV10 by our DFT code, on a shifted 2×2×2 mesh, with the ions' part from the harmonic modes at Γ. One soft mode can dominate that part in a cell.", "known_error": "These weren't checked against measurements, and defect levels in a quenched cell's gap can inflate them. In 16 cells the electronic constant was a median 7% above that of a method in VASP, and the static one 11%.", "electronic_dielectric_constant": 5.55, "static_dielectric_constant": 8.33, "mean_born_charges_e": {"C": -2.38, "H": -0.48, "Si": 2.16}}, "notes_on_the_results": {"caution": ["Some or all of this glass's cells have partly unmixed, into domains about as wide as a cell. So the values can depend on the cell's size, and needn't be a uniform glass's."]}, "run_times": ["r²SCAN+rVV10 relaxation, perturbation theory with a field and Allen–Feldman sums in our DFT code (132 atoms): 872 s on 16 vCPUs (AMD EPYC)."]}